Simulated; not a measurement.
{"formula": "Ti3TaMo", "space_group": "C2/m", "property": "relaxed structure and formation energy", "method": {"name": "r²SCAN", "program": "dft", "known_error": "On alloys and other crystals with few anions or none in our tests, it missed measured formation enthalpies by 0.05 eV per atom and volumes by 1.5% on average. Its competing phases and elements may have used any of our builds. Put on one zero, their energies agreed within 0.13 meV per atom in nine of ten, but about one magnetic run in fifty ended in another state."}, "notes": ["A learned potential took the relaxation's first steps, and DFT finished it. No distortion of lower symmetry was looked for, except any that an order of spins or orbitals brings, so the crystal may be unstable against one.", "The values with spin–orbit coupling rest on a further run, with no atom moved and the spins started along c. All the others leave it out.", "The hull is built from a list of measured and predicted phases of these elements, in the same method. Most of those were relaxed by a learned potential and then loosely by DFT, which in a few left the potential's cell as it was.", "In our tests the cohesive energies of 22 transition metals missed by 0.4 eV per atom on average, and a compound carries its elements' errors in proportion.", "The states at the Fermi level are averaged over about 0.1 eV.", "A label such as Ti1 counts that element's sites, in the structure's order.", "The formation energy is relative to ω-Ti (lower in r²SCAN than its usual form), bcc Ta and bcc Mo.", "Our list of phases has no other structure of this formula, so none was compared."], "caution": "Some of these results are doubtful; see the notes after them.", "structure": {"cell": {"a": 16.279, "b": 3.196, "c": 6.628, "beta": 101.37}, "sites": [["Ti", "4i", 0.0019, 0, 0.2199], ["Ti", "4i", 0.1919, 0, 0.8643], ["Ti", "4i", 0.4076, 0, 0.4545], ["Ta", "4i", 0.199, 0, 0.3441], ["Mo", "4i", 0.3959, 0, 0.9368]], "relaxed_in": "r²SCAN", "before_relaxation": {"source": "a calculated one from the Alexandria database", "space_group": "C2/m", "cell": {"a": 16.315, "b": 3.194, "c": 6.635, "beta": 101.27}, "sites": [["Ti", "4i", 0.0013, 0, 0.2202], ["Ti", "4i", 0.1924, 0, 0.8615], ["Ti", "4i", 0.4082, 0, 0.4553], ["Ta", "4i", 0.1992, 0, 0.3447], ["Mo", "4i", 0.3961, 0, 0.9405]]}}, "values": {"formation_energy_eV_per_atom": -0.025, "energy_above_hull_meV_per_atom": 55, "cohesive_energy_eV_per_atom": 5.55, "band_gap_eV": 0.0, "states_at_fermi_level_per_eV_per_atom": 1.17, "unenhanced_sommerfeld_coefficient_mJ_per_K2_per_mol_of_atoms": 2.75, "density_g_per_cm3": 8.26, "volume_Å3_per_atom": 16.9, "magnetic_order": "antiferromagnetic", "kind_of_order_is_decided_in_this_method": true, "net_moment_μB_per_formula_unit": 0.0, "formation_energy_with_spin_orbit_eV_per_atom": -0.027, "band_gap_with_spin_orbit_eV": 0.0, "states_at_fermi_level_with_spin_orbit_per_eV_per_atom": 1.16, "dimensions_of_bonding": 3, "is_polar": false, "nearest_neighbours_Å": {"Ti–Mo": 2.66, "Ta–Mo": 2.7, "Ti–Ti": 2.83}, "neighbours": {"Ti1": "4 Mo (2 at 2.66 and 2 at 2.79 Å), 8 Ti at 2.85 to 3.20 Å and 1 Ta at 3.15 Å", "Ti2": "3 Mo (2 at 2.66 and 1 at 3.26 Å), 7 Ti at 2.83 to 3.20 Å and 4 Ta (2 at 2.93, 1 at 3.16 and 1 at 3.47 Å)", "Ti3": "9 Ti at 2.85 to 3.20 Å, 3 Ta (2 at 2.87 and 1 at 3.33 Å) and 2 Mo at 3.24 and 3.40 Å", "Ta": "2 Mo at 2.70 Å, 4 Ta (2 at 2.87 and 2 at 3.20 Å) and 8 Ti at 2.87 to 3.47 Å", "Mo": "9 Ti (6 at 2.66 to 2.79 and 3 at 3.24 to 3.40 Å), 2 Ta at 2.70 Å and 3 Mo (2 at 3.20 and 1 at 3.33 Å)"}, "lowest_mixture_of_other_formulas": [{"formula": "Ti", "share_of_atoms": 0.6}, {"formula": "TaMo", "space_group": "Pm-3m", "share_of_atoms": 0.4, "formation_energy_eV_per_atom": -0.199, "structure_is_from": "OQMD"}], "energy_above_that_mixture_meV_per_atom": 55}, "notes_on_the_results": {"notes": ["Only some starts reach its moments, and DFT often gives such a metal moments that the real one lacks, so this one's may not be real."]}, "run_times": {"relaxation_and_ground_state": ["The learned potential PET-MAD, first guess at the structure, which DFT may not use (10 atoms): 12 s on 4 vCPUs (Intel Xeon).", "r²SCAN single point, 7 runs (10 atoms): from 15 s (240 k-points, light settings) to 44 s (60 k-points, spin-polarised) on 4 vCPUs, summing to 3.0 min.", "r²SCAN single point, 22 runs: from 8 s (10 atoms, 225 k-points, spin-polarised, light settings) to 82 s (20 atoms, 320 k-points, spin-polarised) on 16 vCPUs, summing to 7.2 min.", "r²SCAN relaxation, 3 runs: from 12 s (10 atoms, 240 k-points, 6 steps) to 2.8 min (20 atoms, 320 k-points, spin-polarised, 6 steps) on 16 vCPUs (AMD EPYC), summing to 3.3 min.", "r²SCAN single point with band energies (20 atoms, 320 k-points, bands at 364 k-points, spin-polarised): 2.4 min on 16 vCPUs (AMD EPYC).", "r²SCAN single point with density of states (20 atoms, 60 k-points, 480-point k-mesh for the density of states, spin-polarised): 49 s on 16 vCPUs (AMD EPYC).", "r²SCAN+SOC single point with density of states (20 atoms, 60 k-points, 480-point k-mesh for the density of states): 4.5 min on 16 vCPUs (AMD EPYC).", "Together these used 5.1 vCPU-hours."]}}